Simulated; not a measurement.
{"formula": "BaGeF6", "space_group": "R-3m", "property": "refractive index and optical absorption", "method": {"name": "r²SCAN by independent particles, moved to HSE06's gap, without excitons, local fields, phonons or spin–orbit coupling", "program": "dft", "known_error": "In our tests on 54 crystals with direct gaps over 1.2 eV, it missed the refractive index measured below the gap by 3% on average, while Abbe numbers were about a quarter too high, and absorption near the edge was often only half the measured."}, "notes": ["The onsets rest on HSE06's gap, which is too narrow in such halides, and leave out excitons, which lower a real edge and so take back part of that error. In our tests on five, that gap lay from 1.5 eV under the measured edge of absorption to 0.3 above it.", "The remaining notes are on the crystal's structure and ground state.", "A crystal with this formula and space group has been made, but this one began from another, predicted structure, and needn't have the same arrangement of atoms.", "The gap of a halide in r²SCAN is typically 25 to 35% too narrow, by our tests."], "values": {"refractive_index_at_long_wavelengths": 1.48, "electronic_permittivity": 2.18, "refractive_index_at_589_nm": 1.48, "refractive_index_at_589_nm_by_polarisation": {"across c": 1.49, "along c": 1.48}, "birefringence_at_long_wavelengths": 0.005, "birefringence_at_589_nm": 0.006, "abbe_number": 100, "onset_of_direct_absorption_at_1_per_μm_eV": 9.12, "onset_above_band_gap_eV": 0.47, "onset_of_direct_absorption_at_10_per_μm_eV": 9.65, "direct_absorption_at_589_nm_per_μm": 0, "efficiency_of_an_ideal_solar_cell_0.5_μm_thick_by_direct_absorption_percent": 0.0}, "structure": {"cell": {"a": 5.215, "c": 14.466}, "sites": [["Ba", "3a", 0, 0, 0], ["Ge", "3b", 0, 0, 0.5], ["F", "18h", 0.1608, 0.8392, 0.4271]], "relaxed_in": "r²SCAN", "starting_structure": "a calculated one from the Alexandria database"}, "ground_state": {"method": "r²SCAN", "program": "dft", "energy_above_hull_meV_per_atom": 63, "magnetic_order": "none"}, "notes_on_the_results": {"notes": ["Every transition is moved up by 1.44 eV, which makes the least direct gap 8.80 eV, as in HSE06. The band gap in HSE06 is 8.65 eV, and without phonons nothing is absorbed between the two.", "The transition across r²SCAN's least direct gap, at Γ, is forbidden or nearly so: its Kane energy 2|p|²/m is under 0.01 eV. The first transition at that point whose mean Kane energy is 1 eV or more lies 0.31 eV higher.", "Direct absorption that is under 1 per μm, but can still matter in a thick piece, begins at the least direct gap of 8.80 eV.", "Some polarisation reaches 1 per μm at 9.11 eV, and at 9.34 eV all of them do, a spread of 0.23 eV. By axis, it is first reached at 9.11 eV across c and 9.34 eV along c.", "Up to 16 eV, the mean ε₂, smoothed by 0.1 eV, has 5 peaks, of which the lowest in energy and the most prominent are 1.7 at 10.6 eV, 2.0 at 12.9 eV, 2.3 at 13.8 eV and 1.7 at 15.2 eV.", "The remaining notes are on the crystal's structure and ground state.", "The crystal lies 63 meV per atom above another structure of this formula, a measured one (COD 1010206) in space group R-3m too but with its atoms arranged differently."]}, "run_times": {"this_property": ["HSE06 single point (8 atoms, 4×4×4 k-mesh): 8 s on 16 vCPUs (Intel Xeon).", "r²SCAN single point with independent-particle optics (8 atoms, 162 k-points, 81-point k-mesh for the optics, 67 bands, k·p interpolation between the k-points): 20 s on 4 vCPUs (Intel Xeon).", "r²SCAN single point with independent-particle optics (8 atoms, 162 k-points, 1 k-point for the optics, 24 empty bands): 7 s on 4 vCPUs (Intel Xeon).", "Together these used 3.9 vCPU-minutes."]}}